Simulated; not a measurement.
{"formula": "NiAlSi", "space_group": "R-3m", "property": "Bader charges", "method": {"name": "r²SCAN, with Bader's analysis of the density", "program": "our DFT code", "known_error": "In our tests on over 100 crystals, our DFT code's and VASP's mean charges of an element differed by 0.01 e in the median, and by about 0.3 e at most, in perchlorates, where our DFT code's match a calculation with all the electrons."}, "notes": ["Sites are numbered by element in the order of the structure's list, and are given only where an element's atoms differ by 0.05 e or more.", "A Bader charge is not an oxidation state: in a salt it's usually smaller, and in an alloy it also counts how the atoms share the space.", "Our own script averages the atoms' charges, and gives any maximum of the density on a bond between two like atoms of a non-metal or metalloid to those atoms.", "Electrons between the atoms, as in an electride, count as an atom's unless the density has a maximum there."], "structure": {"cell": {"a": 3.842, "c": 19.366}, "sites": [["Ni", "3a", 0, 0, 0], ["Ni", "3b", 0, 0, 0.5], ["Al", "6c", 0, 0, 0.1223], ["Si", "6c", 0, 0, 0.3772]], "relaxed_in": "r²SCAN", "starting_structure": "a calculated one from the Alexandria database"}, "values": {"mean_charges_e": {"Ni": -2.01, "Al": 1.98, "Si": 0.03}, "charges_of_unlike_sites_e": {"Ni1": -1.36, "Ni2": -2.65}, "mean_basin_volumes_Å3": {"Ni": 19.4, "Al": 6.1, "Si": 15.8}}, "ground_state": {"method": "r²SCAN", "program": "our DFT code", "energy_above_hull_meV_per_atom": 60, "magnetic_order": "none"}, "notes_on_the_results": {"notes": ["The remaining notes are on the crystal's structure and ground state.", "The crystal lies 60 meV per atom above another structure of this formula, one from Alexandria in space group F-43m."]}, "run_times": {"this_property": ["Our DFT code, r²SCAN single point with Bader charges (6 atoms, 1,323 k-points): 27 s on 4 vCPUs (Intel Xeon)."]}}